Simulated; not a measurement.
{"formula": "Y2S3", "space_group": "Pnma", "property": "point defect", "of": {"defect": "N on S's site", "site": ["S", "4c", 0.1188, 0.25, 0.9445]}, "method": {"name": "r²SCAN supercell at one k-point, searched from several starting structures in PBEsol, corrected for its size, and set against HSE06's band edges", "program": "VASP 6.6.1, with our DFT code for the band edges and the permittivity, and pydefect 0.10.1 for the correction", "known_error": "Twenty-four acceptors' levels were 0.26 eV from measured ones on average, and mostly too deep; formation energies were 0.5 eV off for Schottky and Frenkel pairs, nearly all in halides, and a like calculation of neutral oxygen vacancies was 0.8 eV off."}, "notes": ["Charges from +1 to −1 were calculated, in a supercell of 60 atoms whose images lie 10.5 Å apart. There, at one mean-value k-point, away from Γ, VASP relaxed twelve defect structures with PBEsol, and then, with r²SCAN, the best at each charge that the defect held. A relaxation stops, often at its first step in the second functional, once it is predicted to gain under 4 meV more in the first or 8 meV in the second, and that gain is counted. One that runs out of steps may have up to 50 meV left. The size correction (after Kumagai and Oba) uses a static permittivity of 16.5 to 18.2 by axis. Of three sites it is on the one that is lowest at a charge of −1, by 0.12 and 0.32 eV in PBEsol. Its other charges were started only there, and on another site its levels may differ.", "N₂ is taken as no richer than at 1000 K and 1 bar, and all else is at 0 K.", "Only the nearest neighbours are listed, so longer bonds may be left out.", "The remaining notes are on the crystal's structure and ground state.", "A real form can lie above another if it is made at high pressure or temperature. DFT can also misrank two forms, as r²SCAN puts rutile above anatase, and hcp Co above bcc."], "caution": "The crystal's structure or ground state is in some doubt; see the notes after the results.", "structure": {"cell": {"a": 10.638, "b": 3.872, "c": 10.512}, "sites": [["Y", "4c", 0.0099, 0.25, 0.1869], ["Y", "4c", 0.1916, 0.25, 0.5046], ["S", "4c", 0.1188, 0.25, 0.9445], ["S", "4c", 0.273, 0.25, 0.1949], ["S", "4c", 0.4535, 0.25, 0.8729]], "relaxed_in": "r²SCAN", "starting_structure": "a calculated one from the Materials Project"}, "values": {"host_band_gap_eV": 1.45, "stable_charges": [1, -1], "transition_levels": [{"charges": "+1/-1", "above_valence_band_eV": 0.93, "below_conduction_band_eV": 0.52}], "formation_energy_with_fermi_level_at_valence_band_top_eV": {"+1": 1.07, "-1": 2.93}, "formation_energy_with_fermi_level_in_mid_gap_eV": 1.8, "growth_for_these_energies": {"favours_the_defect": "most", "chemical_potentials_from_elements_at_0_K_eV": {"N": -1.03, "S": -1.94}, "in_equilibrium_with": ["N₂ gas at 1000 K and 1 bar", "solid Y₄N₂S₃ from the Materials Project"]}}, "ground_state": {"method": "r²SCAN", "program": "our DFT code", "energy_above_hull_meV_per_atom": 17, "magnetic_order": "none"}, "notes_on_the_results": {"notes": ["Aligned by the mean electrostatic potential, HSE06's valence-band top lies 0.37 eV below r²SCAN's, and its conduction-band bottom 0.08 eV above r²SCAN's, whose gap is 1.00 eV with the supercell's settings. Unless it is said below, a deep level stays put while those edges move, so its depth changes by that edge's shift.", "The level (+1/−1) takes more than one electron at once (negative U), and there the charge 0 lies 0.50 eV higher by a hydrogen-like estimate.", "At a charge of −1, it has 3 Y at 2.25 to 2.30 Å and 1 S at 3.23 Å, where S had 5 Y at 2.74 to 2.87 Å and 1 S at 3.10 Å (of which 2 Y are now 3.10 Å away), and lies 0.4 Å off the site. At a charge of +1, it has 1 S at 1.82 Å and 3 Y at 2.36 Å, where S had 5 Y at 2.74 to 2.87 Å and 1 S at 3.10 Å (of which 2 Y are now 3.85 Å away), and lies 1.2 Å off the site.", "The remaining notes are on the crystal's structure and ground state.", "The crystal lies 17 meV per atom above another structure of this formula, one built by analogy with a form of Tm₂S₃, in space group Ia-3.", "Another structure of this formula, a measured one (COD 4030479) in space group P2_1/m, lies 7 meV per atom below the crystal.", "At its size, the gap in r²SCAN is typically 20 to 40% too narrow, by our tests, and can be under half the real one."]}, "run_times": {"this_property": ["Our DFT code, r²SCAN single point (20 atoms, 24 k-points): 11 s on 4 vCPUs (Intel Xeon).", "Our DFT code, HSE06 single point (20 atoms, 32 k-points): 57 s on 32 vCPUs (Intel Xeon).", "Our DFT code, r²SCAN single point with band energies (20 atoms, 48 k-points, bands at 4 k-points): 18 s on 4 vCPUs (Intel Xeon).", "Our DFT code, r²SCAN DFPT Γ-point phonons, permittivity and Born charges with their ground state (20 atoms, 72 k-points, further k-points of its own for the field's response): 2.7 min on 16 vCPUs (AMD EPYC).", "pydefect, finite-size charge corrections, 11 runs: 2 to 4 s each on 4 vCPUs, summing to 35 s.", "Its runs, timed or not, include those on the perfect crystal, and any on an element, but not those behind its hull of competing phases."]}}